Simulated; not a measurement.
{"title": "Oxidant's insertion, on α-cristobalite SiO₂(101) with 4.9 single silanols per nm²: first AlEt₃ monomer binds at O–H and loses Et as C₂H₆; and in this step O₃ enters the grafted atom's bond to Et", "sort": "oxidant's insertion", "process": "Steps of this sort occur in a co-reactant's half-cycle of atomic layer deposition. These molecules and this surface are one of many combinations that were calculated for comparison, and need not be a working process.", "equation": "O–AlEt₂* + O₃ → O–AlEt(OOOEt)*", "notation": "A star marks what is bound to the surface. The atoms before a grafted atom count the surface's hydrogens that its ligands have taken, and it may be bonded to more. Et is ethyl.", "surface": "α-cristobalite SiO₂(101) with 4.9 single silanols per nm², carrying the product of O–H* + AlEt₃ → O–AlEt₂* + C₂H₆. Its Al atom is bonded to one O and one OH of the face's own", "molecules": ["AlEt₃, triethylaluminium", "O₃, ozone"], "series": [{"series": "on several surfaces: first AlEt₃ monomer binds at X–H and loses Et as C₂H₆; and in this step O₃ enters the grafted atom's bond to Et", "what_changes": "the surface", "here": "α-cristobalite SiO₂(101) with 4.9 single silanols per nm²"}, {"series": "on α-cristobalite SiO₂(101) with 4.9 single silanols per nm²: first MEt₃ binds at O–H and loses Et as C₂H₆; and in this step O₃ enters the grafted atom's bond to Et", "what_changes": "the central atom M", "here": "Al"}, {"series": "on α-cristobalite SiO₂(101) with 4.9 single silanols per nm²: first AlL₃ binds at O–H and loses L as HL; and in this step O₃ enters the grafted atom's bond to L", "what_changes": "the ligand L", "here": "Et"}], "method": {"slab": "The slab was cut from the bulk crystal, with two sheets of tetrahedra. Its lowest layers are held at the bulk's places, and their cut bonds are capped with H. Its top was annealed with the learned potential PET-MAD-S 1.6, and r²SCAN+rVV10 then chose among several forms. The cell has r²SCAN+rVV10's own lattice constants. For this record DFT relaxed all but the 40 held atoms of the slab's 126 (AlSi₃₂C₄H₂₅O₆₄), in a periodic cell of 12.86 by 12.86 Å at 99° (1.63 nm²) that is 25 Å high.", "dft": "Plane-wave PAW DFT in our DFT code, with a cutoff of 540 eV (around which the plane waves fade out), the Γ point alone, Gaussian smearing of 0.01 eV and a dipole correction. Each gas is one molecule in a box, at the same cutoff. Structures were converged on r²SCAN+rVV10's own forces, to 0.03 eV/Å unless a doubt says otherwise, by our optimiser, in which a learned potential only chooses the next point. Each energy is then a single point with a search for lower electronic states, magnetic ones included. The values in HSE06-D3(BJ), rev-vdW-DF2 and RPBE are such single points on r²SCAN+rVV10's structures, and not those methods' own minima or saddles. RPBE has no dispersion term, so can put a state that dispersion binds, as it does a large adsorbed molecule, far too high.", "search": "Paths were searched with the potential PET-MAD (PET-MAD-S 1.6, learned from r²SCAN without spin), with D3(BJ) added. From 2 choices of reacting atoms it relaxed 189 poses with the bonds half made, tried to climb from 2 of them to saddles, and drove the bonds from 52 other starts, and found 21 paths, repeats included. A second learned potential made 118 further searches for saddles and relaxed 200 poses of the adsorbed gas. The path that is given began as the second potential's proposal. 4 of the lowest paths were then tried in DFT. The record gives one that runs downhill from the gas if there is one, and otherwise the lowest, preferring those without side reactions. Each saddle has a negative curvature in DFT, and was followed down on both sides. A lower path, or another reaction altogether, may exist. Any barrier between the gas and the path's start wasn't searched for in DFT.", "clusters": "A value “on a cluster” is the slab's in HSE06-D3(BJ), plus the named method's less HSE06-D3(BJ)'s on C3H17AlO6Si2, which is cut from each structure around the reacting atoms, with H on its 8 cut bonds. A gas is its own cluster. Those runs are our DFT code's, all-electron and scalar-relativistic, with the functionals in x2c-TZVPPall with added diffuse functions, and with no counterpoise correction. CCSD(T) is on restricted Hartree–Fock orbitals, with a frozen core and frozen natural orbitals, in x2c-TZVPPall, and MP2 adds the step to x2c-QZVPPall with diffuse functions, without extrapolating. Whatever the cluster leaves out, such as most of a molecule's binding by dispersion, stays the hybrid's.", "zero_point_terms": "They are harmonic, from the vibrations of 17 atoms at and around the reacting bonds, with all the others held. Each is for r²SCAN+rVV10's own states, and needn't suit a method whose value is between others."}, "known_errors": ["This sort of step hasn't been checked against measurements. Where 17 of our saddles' energies from the gas were set against experiments, mostly for small molecules on silicon and metals, r²SCAN+rVV10 was off by 0.38 eV on average (70% of their mean size), and too low in 16. On the same structures the error was 0.30 eV (55%) in rev-vdW-DF2, 0.28 eV (51%) in RPBE.", "In 97 random steps of this kind, searched with one potential, a second search with twice the tries found a path more than 0.1 eV lower, or one with no barrier, in 16, where barriers averaged 0.9 eV. Three slower ones hadn't ended, and neither search can find a mechanism that wasn't among its routes.", "On our structures, mostly of non-metals, VASP's single points repeated 133 of r²SCAN+rVV10's barriers to 0.008 eV on average (1% of their mean size), and 159 reaction energies to 0.012 eV (1%). A finer k-mesh moved such values by under 0.01 eV on average (under 1%), and by 0.17 eV at most.", "Energies are electronic ones, extrapolated to no smearing, with no zero-point, thermal or entropy terms and no spin–orbit coupling. They hold for this slab and coverage, and the slab's size wasn't varied for this case."], "doubts": ["Ozone is partly a diradical, which one determinant describes poorly, so its barriers are less sure than the others'.", "Some of these results are doubtful; see the notes after them."], "reacting_bonds": {"site_and_mechanism": "with an end oxygen going to each atom", "bonds_to_form": ["Al112–O127", "C121–O129"], "bonds_to_break": ["Al112–C121"]}, "outcome": "One saddle was found on the path.", "values": [{"quantity": "barrier", "definition": "The energy of the saddle less that of the adsorbed complex. The path itself starts 0.21 eV above the latter, and no barrier between those two was calculated.", "eV": {"r²SCAN+rVV10": 0.22, "CCSD(T) on a cluster": null, "HSE06-D3(BJ)": 0.16, "rev-vdW-DF2": 0.2, "RPBE": 0.11, "ωB97M-V on a cluster": null}, "agreement": "The slab's 3 methods with dispersion span 0.06 eV, or 27% of r²SCAN+rVV10's value.", "zero_point_term_to_add_eV": {"r²SCAN+rVV10": 0.0}}, {"quantity": "saddle's energy from the gas", "definition": "The energy of the saddle less that of the reactants apart. It's negative where the saddle lies below the gas's level.", "eV": {"r²SCAN+rVV10": -1.38, "CCSD(T) on a cluster": null, "HSE06-D3(BJ)": -1.08, "rev-vdW-DF2": -1.04, "RPBE": -0.75, "ωB97M-V on a cluster": null}, "agreement": "The slab's 3 methods with dispersion agree on the sign, and span 0.34 eV, or 25% of r²SCAN+rVV10's value. RPBE, without dispersion, has the same sign as r²SCAN+rVV10.", "zero_point_term_to_add_eV": {"r²SCAN+rVV10": -0.02}}, {"quantity": "reverse barrier", "definition": "The energy of the saddle less that of the path's end.", "eV": {"r²SCAN+rVV10": 2.55, "CCSD(T) on a cluster": null, "HSE06-D3(BJ)": 2.78, "rev-vdW-DF2": 2.52, "RPBE": 2.15, "ωB97M-V on a cluster": null}, "agreement": "The slab's 3 methods with dispersion span 0.26 eV, or 10% of r²SCAN+rVV10's value.", "zero_point_term_to_add_eV": {"r²SCAN+rVV10": -0.16}}, {"quantity": "adsorption energy, with the surface already a radical", "definition": "The energy of the adsorbed complex less that of the reactants apart. In that state the surface already has unpaired spins, so the gas isn't merely adsorbed. Only places near the reacting sites were searched.", "eV": {"r²SCAN+rVV10": -1.6, "CCSD(T) on a cluster": null, "HSE06-D3(BJ)": -1.24, "rev-vdW-DF2": -1.25, "RPBE": -0.86, "ωB97M-V on a cluster": null}, "agreement": "The slab's 3 methods with dispersion agree on the sign, and span 0.36 eV, or 23% of r²SCAN+rVV10's value. RPBE, without dispersion, has the same sign as r²SCAN+rVV10.", "zero_point_term_to_add_eV": {"r²SCAN+rVV10": -0.02}}, {"quantity": "reaction energy", "definition": "The energy of the path's end less that of the reactants apart. It's negative where the step releases energy. The product is the minimum in which this path ends, and may not be the lowest.", "eV": {"r²SCAN+rVV10": -3.93, "CCSD(T) on a cluster": null, "HSE06-D3(BJ)": -3.85, "rev-vdW-DF2": -3.56, "RPBE": -2.89, "ωB97M-V on a cluster": null}, "agreement": "The slab's 3 methods with dispersion agree on the sign, and span 0.37 eV, or 9% of r²SCAN+rVV10's value. RPBE, without dispersion, has the same sign as r²SCAN+rVV10.", "zero_point_term_to_add_eV": {"r²SCAN+rVV10": 0.14}}, {"quantity": "reaction energy to the lowest product found", "definition": "The same equation's energy, to the lowest product of a separate search over sites and conformers, which a learned potential proposed and DFT relaxed. No path to that product was calculated. This case's series take this value. Its route or site, before it relaxed: with an end oxygen going to each atom. In it Al112 is bonded to O98, O127, C121 and O104; C114 is bonded to H119, H118, O129 and C113; O127 is bonded to O128 and Al112; O129 is bonded to O128 and C114.", "eV": {"r²SCAN+rVV10": -4.12, "HSE06-D3(BJ)": -4.02, "rev-vdW-DF2": -3.8, "RPBE": -3.06}, "agreement": "The slab's 3 methods with dispersion agree on the sign, and span 0.32 eV, or 8% of r²SCAN+rVV10's value. RPBE, without dispersion, has the same sign as r²SCAN+rVV10."}], "rate_constants": {"about": "log₁₀ of rates in s⁻¹ over one saddle at one site, by harmonic transition-state theory. Each takes its method's energies, and r²SCAN+rVV10's quantum vibrations of the atoms that the zero-point terms cover, with those under 50 cm⁻¹ raised to that. The spread is that of the methods with dispersion. It isn't the whole error, since tunnelling, other paths, anharmonic motion and the other atoms' entropy are left out. None is given where a barrier is too low for the theory, or from a molecule that the method binds by under 3kT. They haven't been checked against measurements, and aren't rates of growth or etching.", "tables": [{"of": "From the adsorbed complex over the saddle. The molecule can desorb instead, so this doesn't rank gases by how readily they react.", "rates": [{"celsius": 100, "log10_per_second": {"r²SCAN+rVV10": 9.2, "HSE06-D3(BJ)": 10.0, "rev-vdW-DF2": 9.4, "RPBE": 10.6}, "spread_in_decades": 0.8}, {"celsius": 200, "log10_per_second": {"r²SCAN+rVV10": 9.8, "HSE06-D3(BJ)": 10.5, "rev-vdW-DF2": 10.0, "RPBE": 11.0}, "spread_in_decades": 0.7}, {"celsius": 300, "log10_per_second": {"r²SCAN+rVV10": 10.2, "HSE06-D3(BJ)": 10.8, "rev-vdW-DF2": 10.4, "RPBE": 11.2}, "spread_in_decades": 0.6}, {"celsius": 400, "log10_per_second": {"r²SCAN+rVV10": 10.5, "HSE06-D3(BJ)": 11.0, "rev-vdW-DF2": 10.7, "RPBE": 11.3}, "spread_in_decades": 0.5}]}, {"of": "Backwards from the path's end over the saddle.", "rates": [{"celsius": 100, "log10_per_second": {"r²SCAN+rVV10": -18.9, "HSE06-D3(BJ)": -21.9, "rev-vdW-DF2": -18.4, "RPBE": -13.4}, "spread_in_decades": 3.5}, {"celsius": 200, "log10_per_second": {"r²SCAN+rVV10": -11.9, "HSE06-D3(BJ)": -14.3, "rev-vdW-DF2": -11.5, "RPBE": -7.6}, "spread_in_decades": 2.8}, {"celsius": 300, "log10_per_second": {"r²SCAN+rVV10": -7.3, "HSE06-D3(BJ)": -9.3, "rev-vdW-DF2": -7.0, "RPBE": -3.7}, "spread_in_decades": 2.3}, {"celsius": 400, "log10_per_second": {"r²SCAN+rVV10": -4.0, "HSE06-D3(BJ)": -5.8, "rev-vdW-DF2": -3.8, "RPBE": -1.0}, "spread_in_decades": 2.0}]}]}, "notes": ["In the potential, 2 of the 21 paths that were found reached the product with no saddle.", "CCSD(T) on a cluster gave no energy for the arriving gas, the saddle and the adsorbed complex. A closed shell or a doublet on the cluster can't stand for the slab's spin.", "rev-vdW-DF2's values are less sure, since the program warned of the saddle (unconfirmed state).", "RPBE's values are less sure, since the program warned of the saddle (unconfirmed state).", "ωB97M-V on a cluster gave no energy for the arriving gas, the saddle and the adsorbed complex. A closed shell or a doublet on the cluster can't stand for the slab's spin."], "states": {"about": "All of these are r²SCAN+rVV10's, unless a key names another method. An atom's number is its place in the cell, and a bonded neighbour is any atom within about 1.3 times the sum of the covalent radii, which at a saddle can be a mere contact. Energies count from the surface before the step, with any arriving gas far away. An imaginary wavenumber is from DFT's curvature along a direction that the optimiser's model gave, so its size is a lower limit. Atoms' moments are Hirshfeld's. A slab's gap and edges are those of the whole thin slab at its k-points, surface states and underside included, so they aren't the material's own. Where a molecule has no bound empty level, its LUMO is a state of its box. The dipole is the whole cell's, and is positive where its positive end is on top.", "in_order": [{"state": "the surface before the step", "is": "a minimum", "lengths_Å": {"Al112–C121": 1.96}, "bonded_neighbours_Å": {"Al112": "O98 1.75, O104 2.01, C121 1.96, C114 1.97", "C121": "H125 1.10, H126 1.10, C120 1.54, Al112 1.96"}, "bader_charges_e": {"Al112": 2.46, "C121": -0.67}, "gap_eV": {"r²SCAN+rVV10": 4.29, "HSE06-D3(BJ)": 5.12}, "band_edges_from_the_vacuum_eV": {"r²SCAN+rVV10": {"highest_filled": -5.91, "lowest_empty": -1.62}, "HSE06-D3(BJ)": {"highest_filled": -6.53, "lowest_empty": -1.41}}, "dipole_e_Å": -0.13}, {"state": "the arriving gas", "is": "a molecule of O₃", "bonded_neighbours_Å": {"O127": "O128 1.27", "O129": "O128 1.27"}, "bader_charges_e": {"O127": -0.1, "O129": -0.1}, "moments_muB": {"molecule": 0.0, "O127": 0.34, "O129": -0.34}, "homo_lumo_gap_eV": {"r²SCAN+rVV10": 2.37, "HSE06-D3(BJ)": 4.42}}, {"state": "the adsorbed complex", "is": "a minimum off the path, the lowest that was found with the gas whole, which may lie at another site", "energy_eV": -1.6, "lengths_Å": {"O129–Al112": 1.9, "O127–Al112": 1.92}, "bonded_neighbours_Å": {"Al112": "O98 1.70, O129 1.90, O127 1.92, O128 2.39, C121 1.98, C114 2.48", "O127": "O128 1.38, Al112 1.92", "O129": "O128 1.36, Al112 1.90"}, "bader_charges_e": {"Al112": 2.48, "O127": -0.61, "O129": -0.53, "sum over the atoms from the gas": -1.06}, "moments_muB": {"cell": 0.0, "C114": 0.55, "O128": -0.34, "O129": -0.25, "O127": -0.17}, "gap_eV": {"r²SCAN+rVV10": 0.75, "HSE06-D3(BJ)": 1.38}, "dipole_e_Å": 0.29, "other_bonds_since_the_reactants": "Al112–O128 and Al112–O129 formed, and O104–Al112 and Al112–C114 parted"}, {"state": "the path's start", "is": "a minimum", "energy_eV": -1.39, "lengths_Å": {"Al112–O127": 1.9, "C121–O129": 2.95, "Al112–C121": 1.99}, "other_bonds_since_the_reactants": "Al112–O129 formed, and O104–Al112 parted"}, {"state": "the saddle", "is": "a saddle", "energy_eV": -1.38, "lengths_Å": {"Al112–O127": 1.97, "C121–O129": 2.94, "Al112–C121": 2.06}, "angles_deg": {"C121–Al112–O127": 142, "Al112–C121–O129": 42}, "imaginary_wavenumber_per_cm": 55, "bonded_neighbours_Å": {"Al112": "O98 1.71, O127 1.97, O129 1.98, C121 2.06, C114 2.12", "C121": "H126 1.09, H125 1.09, C120 1.52, Al112 2.06", "O127": "O128 1.37, Al112 1.97", "O129": "O128 1.33, Al112 1.98"}, "bader_charges_e": {"Al112": 2.47, "C121": -0.5, "O127": -0.56, "O129": -0.46, "sum over the atoms from the gas": -0.9}, "moments_muB": {"cell": 2.0, "O128": 0.42, "C114": 0.4, "O129": 0.32, "C121": 0.26}, "gap_eV": {"r²SCAN+rVV10": 0.76, "HSE06-D3(BJ)": 1.82}, "dipole_e_Å": 0.53, "other_bonds_since_the_reactants": "Al112–O129 formed, and O104–Al112 parted"}, {"state": "the path's end", "is": "a minimum", "energy_eV": -3.93, "lengths_Å": {"Al112–O127": 1.81, "C121–O129": 1.44, "Al112–C121": 3.16}, "bonded_neighbours_Å": {"Al112": "O98 1.73, O127 1.81, O105 2.10, O129 2.15, C114 1.95", "C121": "H125 1.09, H126 1.09, O129 1.44, C120 1.51", "O127": "O128 1.43, Al112 1.81", "O129": "C121 1.44, O128 1.47, Al112 2.15"}, "bader_charges_e": {"Al112": 2.52, "C121": 0.47, "O127": -0.76, "O129": -0.68, "sum over the atoms from the gas": -1.5}, "gap_eV": {"r²SCAN+rVV10": 4.16, "HSE06-D3(BJ)": 5.73}, "dipole_e_Å": 0.02, "other_bonds_since_the_reactants": "O105–Al112 and Al112–O129 formed, and O104–Al112 parted"}]}, "structures": {"about": "Positions in Å of the reacting groups and the atoms that hold them, with the vacuum along +z. The slab is periodic in its plane, so two bonded atoms may be printed a cell apart. The minima and saddles are r²SCAN+rVV10's.", "the path's start": "O98 1.26 11.19 13.86; O105 1.18 14.83 14.26; Al112 0.70 11.28 15.47; C114 2.27 12.79 16.30; C120 0.93 8.54 16.20; C121 1.29 9.91 16.78; H125 2.37 9.99 16.94; H126 0.81 10.07 17.75; O127 -0.62 12.64 15.68; O128 -1.68 11.75 15.52; O129 -1.16 10.56 15.27", "the saddle": "O98 1.23 11.19 13.87; O105 1.17 14.83 14.27; Al112 0.71 11.29 15.50; C114 1.88 12.65 16.63; C120 0.93 8.47 16.04; C121 1.51 9.76 16.61; H125 2.58 9.85 16.43; H126 1.31 9.90 17.67; O127 -0.74 12.62 15.49; O128 -1.72 11.65 15.44; O129 -1.10 10.47 15.47", "the path's end": "O98 1.24 11.52 13.70; O105 1.33 14.52 14.18; Al112 1.02 12.62 15.02; C114 2.50 12.83 16.28; C120 -1.62 9.31 16.46; C121 -0.57 9.96 15.60; H125 -0.91 10.12 14.58; H126 0.37 9.40 15.58; O127 -0.66 13.24 15.30; O128 -1.26 12.18 16.04; O129 -0.15 11.23 16.15"}, "notes_on_the_results": {"doubts": ["In the adsorbed complex the surface's own atoms have moments of 0.9 μB in all, where they had almost none. So an electron has already passed, or a bond has opened, and any value that counts from that state isn't from the unreacted gas.", "Another proposed path, which might be lower, came to nothing in DFT. The path has a hump, at which no saddle was found.", "One of the potential's lowest adsorbed complexes reacted as DFT relaxed it, by this step or another, so there may be a way with no barrier, or a deeper well before the saddle.", "The total spin changes between the path's start and the saddle. The crossing between the spin states wasn't calculated, and may lie higher or slow the step.", "The total spin changes between the saddle and the path's end. The crossing between the spin states wasn't calculated, and may lie higher or slow the step.", "The program warned of the electronic state or energy of the saddle (uncompensated moments)."]}, "run_times": ["search for the lowest product with the learned potential PET-MAD and D3(BJ), 2 runs (129 to 134 atoms): 508 to 655 s each on 16 vCPUs (AMD EPYC).", "first guesses at the step's saddles with the learned potential PET-MAD and D3(BJ), 2 runs (129 to 134 atoms): 362 to 413 s each on 16 vCPUs (AMD EPYC, Intel Xeon).", "relaxations with a learned potential, and not DFT, 3 runs (126 to 129 atoms): 21 to 62 s each on one shared H100.", "checks of the proposed structures with the learned potential PET-MAD and D3(BJ), 3 runs (129 to 134 atoms): 25 to 393 s each on 8 vCPUs (AMD EPYC, Intel Xeon).", "r²SCAN+rVV10 relaxation in our DFT code, with the learned potential PET-MAD choosing the steps, 15 runs (112 to 129 atoms): 32 to 998 s each on 16 vCPUs (AMD EPYC, Intel Xeon).", "r²SCAN+rVV10 single point in our DFT code, with a search for lower electronic states, 18 runs (112 to 129 atoms): 43 to 677 s each on 16 vCPUs (AMD EPYC, AMD EPYC 9755, Intel Xeon, Intel Xeon 6975P-C).", "r²SCAN+rVV10 relaxation of a molecule in our DFT code, with the learned potential PET-MAD choosing the steps, 3 runs (3 to 22 atoms): 18 to 64 s each on 8 vCPUs (AMD EPYC).", "r²SCAN+rVV10 single point of a molecule in our DFT code, with a search for lower electronic states, 3 runs (3 to 22 atoms): 31 to 55 s each on 8 vCPUs (AMD EPYC).", "search for the step's paths with the learned potential PET-MAD and D3(BJ) (129 atoms): 12,399 s on 16 vCPUs (AMD EPYC).", "searches for saddles and their ends with a learned potential, and not DFT, 3 runs (129 atoms): 9 to 598 s each on one shared H100.", "turning groups about their bonds, with no energies: 3 s on 4 vCPUs (AMD EPYC).", "r²SCAN+rVV10 search for saddles and their ends in our DFT code, with the learned potential PET-MAD choosing the steps (129 atoms): 19,836 s on 16 vCPUs (Intel Xeon).", "rev-vdW-DF2 single point in our DFT code, with a search for lower electronic states, 2 runs (126 to 129 atoms): 49 to 100 s each on 16 vCPUs (AMD EPYC, Intel Xeon).", "RPBE single point in our DFT code, with a search for lower electronic states, 2 runs (126 to 129 atoms): 40 to 42 s each on 16 vCPUs (Intel Xeon).", "HSE06-D3(BJ) single point in our DFT code, with a search for lower electronic states (129 atoms): 15 s on one H100.", "ωB97M-V single point in our DFT code, with a search for lower electronic states (129 atoms): 34 s on one H100.", "rev-vdW-DF2 single point of a molecule in our DFT code, with a search for lower electronic states (3 atoms): 19 s on 8 vCPUs (AMD EPYC).", "RPBE single point of a molecule in our DFT code, with a search for lower electronic states (3 atoms): 10 s on 8 vCPUs (AMD EPYC).", "HSE06-D3(BJ) single point of a molecule in our DFT code, with a search for lower electronic states (3 atoms): 12 s on 8 vCPUs (AMD EPYC).", "HSE06-D3(BJ) single point in our DFT code, with a search for lower electronic states (126 atoms): 14 s on one H200.", "rev-vdW-DF2 single points on 3 structures in our DFT code, with a search for lower electronic states (129 atoms): 605 s on 16 vCPUs (Intel Xeon).", "RPBE single points on 3 structures in our DFT code, with a search for lower electronic states (129 atoms): 313 s on 16 vCPUs (AMD EPYC).", "HSE06-D3(BJ) single points on 3 structures in our DFT code, with a search for lower electronic states (129 atoms): 40 s on one H100.", "r²SCAN+rVV10 force constants by finite differences in our DFT code, 4 runs (126 to 129 atoms): 811 to 4,862 s each on 16 vCPUs (AMD EPYC, Intel Xeon, Intel Xeon 6975P-C).", "r²SCAN+rVV10 force constants by finite differences in our DFT code (3 atoms): 103 s on 8 vCPUs (AMD EPYC).", "single points of a molecule or a capped cluster in HSE06-D3(BJ), ωB97M-V, r²SCAN+rVV10, in a triple-zeta basis, in our DFT code, 2 runs (26 to 29 atoms): 18 to 44 s each on 8 vCPUs (AMD EPYC, Intel Xeon).", "CCSD(T) of a molecule or a capped cluster in a triple-zeta basis, with MP2 in a quadruple-zeta one, in our DFT code (26 atoms): 247 s on 16 vCPUs (Intel Xeon 6975P-C).", "CCSD(T) of a molecule or a capped cluster in a triple-zeta basis, with MP2 in a quadruple-zeta one, in our DFT code (29 atoms): 410 s on 32 vCPUs (Intel Xeon)."]}